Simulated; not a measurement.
{"formula": "BaIrO3", "space_group": "Pm-3m", "property": "the elastic constants, and the bulk, shear and Young's moduli, in a hybrid", "method": {"name": "small strains in a hybrid, starting from the crystal as relaxed in HSEsol", "program": "dft", "run_in": "HSEsol", "as_run": ["There are no elastic constants in HSEsol. It has moments and next to no gap there, and r²SCAN doesn't end in one state on the two k-meshes, so it can't correct for the coarse one."], "in_general": "The crystal is strained slightly along each independent direction, in the hybrid that relaxed it and its own magnetic order. Each cell's atoms are relaxed on a coarse k-mesh, and r²SCAN's change of stress on a fine one corrects for that, except in a magnetic or correlated insulator, or where a strain nearly closes r²SCAN's gap. The moduli are Hill's means at 0 K. The DFT code relaxes the crystal and each strained cell's atoms, and gives the stresses. Our own scripts combine them and fit the constants."}, "values": {"bulk_modulus_in_GPa": null, "shear_modulus_in_GPa": null, "Young's_modulus_in_GPa": null}, "structure": {"cell": {"a": 3.973}, "sites": [["Ba", "1a", 0, 0, 0], ["Ir", "1b", 0.5, 0.5, 0.5], ["O", "3c", 0, 0.5, 0.5]], "relaxed_in": "HSEsol", "starting_structure": "a calculated one from the Materials Project"}, "notes_on_the_results": {"notes": ["There are no elastic constants in HSEsol. It has moments and next to no gap there, and r²SCAN doesn't end in one state on the two k-meshes, so it can't correct for the coarse one."]}}